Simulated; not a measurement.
{"formula": "MgIrGa", "space_group": "I4mm", "property": "Bader charges", "method": {"name": "r²SCAN, with Bader's analysis of the density", "program": "our DFT code", "known_error": "In our tests on over 100 crystals, our DFT code's and VASP's mean charges of an element differed by 0.01 e in the median, and by about 0.3 e at most, in perchlorates, where our DFT code's match a calculation with all the electrons."}, "notes": ["A Bader charge is not an oxidation state: in a salt it's usually smaller, and in an alloy it also counts how the atoms share the space.", "Our own script averages the atoms' charges, and gives any maximum of the density on a bond between two like atoms of a non-metal or metalloid to those atoms.", "Electrons between the atoms, as in an electride, count as an atom's unless the density has a maximum there.", "The values leave out spin–orbit coupling."], "structure": {"cell": {"a": 3.162, "c": 9.08}, "sites": [["Mg", "2a", 0, 0, 0], ["Ir", "2a", 0, 0, 0.3264], ["Ga", "2a", 0, 0, 0.6843]], "relaxed_in": "r²SCAN", "starting_structure": "a calculated one from the Alexandria database"}, "values": {"mean_charges_e": {"Mg": 1.61, "Ir": -1.67, "Ga": 0.06}, "mean_basin_volumes_Å3": {"Mg": 5.2, "Ir": 24.6, "Ga": 15.6}}, "ground_state": {"method": "r²SCAN", "program": "our DFT code", "energy_above_hull_meV_per_atom": 89, "magnetic_order": "none"}, "notes_on_the_results": {"notes": ["The remaining notes are on the crystal's structure and ground state.", "Another structure of this formula, one from Alexandria in space group I2_12_12_1, lies 59 meV per atom below the crystal."]}, "run_times": {"this_property": ["Our DFT code, r²SCAN single point with Bader charges (3 atoms, 4,500 k-points): 22 s on 4 vCPUs (AMD EPYC)."]}}